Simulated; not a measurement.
{"property": "binding energies and charge levels of a defect pair", "host": "θ-Al₂O₃", "formula": "Al2O3", "space_group": "C2/m", "defect": "Mg on a site of Al next to an interstitial H", "symbol": "Mg_Al–H_i", "method": "The defects' values and the gaps are calculated by DFT, and not measured. The main ones are the hybrid HSE06's, with PBE0's and r²SCAN's beside them where those were obtained. The program is the DFT code, a plane-wave PAW code, at 420 eV, with one mean-value k-point in each supercell. In every functional the cell is held at r²SCAN's lattice, and the host's sites and the distances between them are r²SCAN's. At each charge r²SCAN relaxed many starts in the small cell (sites, bonds made or broken, spins and random moves), and the best of those in the main cell. HSE06 then relaxed the best few at the charges that might be stable, with further starts where a carrier might settle on one atom. PBE0, whose gap is wider, relaxed HSE06's lowest states again. Charged cells have Kumagai and Oba's correction (Phys. Rev. B 89, 195205), by our own code, with the static permittivity. Band edges are the perfect crystal's in the same functional, a hybrid's from a coarse mesh plus r²SCAN's change to a fine one, and they aren't shifted to the measured gap. As a check of the size, r²SCAN's lowest structures were relaxed again in the large cell. There is no spin–orbit coupling, dispersion term or vibrational energy. Each run's spin is collinear and fixed. Open shells with no net spin were tried only on dangling bonds in a covalent crystal, or where some moments had turned over by themselves. Holes on separate anions were mostly tried only with parallel spins, so their net spin is undecided.", "known_error": "Against 60 measured levels of pairs, most of them in Si and none a deep one in an oxide, this method's HSE06 missed by 0.09 eV on average and by at most 0.42, so close levels or spins may be in the wrong order, and 14 of the 60 came out metastable or at or beyond a band's edge. Against 18 measured binding energies HSE06 missed by 0.21 eV on average and by at most 0.74, nearly always binding too strongly. Other functionals' values weren't checked against measurements. Levels in wide-gap oxides and nitrides are probably less sure, since they move with the share of exact exchange. The large cell moved about 95% of r²SCAN's levels and bindings by 0.09 eV or less, though it tends to move a layered host's further. Searching 61 defects again, with three times the random moves, found a lower state in HSE06 for 5 of them, by 0.2 to 0.5 eV, and at 7 of 183 stable charges.", "definitions": "The two parts are nearest neighbours of their kinds of site, and an interstitial lies beside its partner or on an atom beside it. A binding energy is the separate parts' energy less the pair's, so it's positive where they attract. At a fixed charge the parts share it in the cheapest way that their counted states allow, which may leave a hole (h⁺) or an electron (e⁻) to the crystal. At a given Fermi level each has its own stable charge, and electrons come and go at that level. A neutral defect is the lowest of its neutral state and its charged ones with their carriers given to the crystal, at the band's edge or self-trapped. Each charge has the lowest sites, shape and spin that were found for it, so a level may join states on unlike sites. Levels are thermodynamic. Stable charges, structures and unlabelled values are HSE06's. A level at or just beyond an edge is of a localised state, and may lie inside the real gap, above all where HSE06's is too narrow. Another functional's values are for the same charges, from its own valence band, and may lie outside its own gap. They're left out where no such state was obtained in it, or its lowest isn't counted. A state isn't counted if a carrier has over 30% of its weight spread on the far half of the atoms, so shallow, hydrogen-like levels are missing, and such a donor or acceptor shows as charged across the gap. Nor is one in which the host breaks down at an extreme charge, by joining its anions with more holes than the parts bring or by further atoms leaving their sites, though most that have a milder charge's shape do count, as do most pairs with v_O at +2. Such states weren't searched in full. A state's energy is its cell's less the perfect cell's, with its electrons exchanged at the valence band's top and no reservoir for its atoms. Its nearest atoms are in Å from its middle. An atom's moment is the spin in its share of the cell, which can be a neighbour's dangling bond's. A small v is a vacancy.", "notes_with_values_in_HSE06_unless_they_name_another_method": [], "band_gap_eV": {"HSE06": 6.57, "PBE0": 7.32, "r2SCAN": 5.55}, "binding_energies": {"at_fixed_charge": [{"reaction": "Mg_Al(0) + H_i(+1) → Mg_Al–H_i(+1)", "binding_eV": {"HSE06": 0.45, "PBE0": 0.45}}, {"reaction": "Mg_Al(-1) + H_i(+1) → Mg_Al–H_i(0)", "binding_eV": {"HSE06": 0.86, "PBE0": 0.85, "r2SCAN": 0.85, "r2SCAN_in_the_large_cell": 0.85}}, {"reaction": "Mg_Al(-1) + H_i(-1) → Mg_Al–H_i(-2)", "binding_eV": {"HSE06": -0.41, "PBE0": -0.41, "r2SCAN": -0.41, "r2SCAN_in_the_large_cell": -0.4}}], "by_fermi_level_in_HSE06": [{"fermi_level": "the valence band's top", "reaction": "Mg_Al(+1) + H_i(+1) + e⁻ → Mg_Al–H_i(+1)", "binding_eV": {"HSE06": 0.27}}, {"fermi_level": "mid-gap", "reaction": "Mg_Al(-1) + H_i(+1) → Mg_Al–H_i(0)", "binding_eV": {"HSE06": 0.86}}, {"fermi_level": "the conduction band's bottom", "reaction": "Mg_Al(-1) + H_i(-1) → Mg_Al–H_i(-2)", "binding_eV": {"HSE06": -0.41}}], "between_neutral_defects_in_HSE06": {"binding_eV": {"HSE06": 5.7}, "with_their_carriers_in_the_crystal": []}}, "stable_charges_in_HSE06": [1, 0, -2], "charge_transition_levels": [{"transition": "(+1/0)", "above_valence_band_eV": {"HSE06": 0.16, "PBE0": 0.55}, "below_conduction_band_in_HSE06_eV": 6.41}, {"transition": "(0/-2)", "above_valence_band_eV": {"HSE06": 4.97, "PBE0": 5.37, "r2SCAN": 4.09, "r2SCAN_in_the_large_cell": 4.08}, "below_conduction_band_in_HSE06_eV": 1.6}], "levels_of_metastable_charges_between": [{"transition": "(0/-1)", "above_valence_band_eV": {"HSE06": 6.08, "r2SCAN": 5.08}, "below_conduction_band_in_HSE06_eV": 0.49}, {"transition": "(-1/-2)", "above_valence_band_eV": {"HSE06": 3.87, "r2SCAN": 3.11}, "below_conduction_band_in_HSE06_eV": 2.7}], "parts_alone": {"Mg_Al": {"stable_charges_in_HSE06": [1, 0, -1], "charge_transition_levels": [{"transition": "(+1/0)", "above_valence_band_eV": {"HSE06": 0.18, "PBE0": 0.56}, "below_conduction_band_in_HSE06_eV": 6.39}, {"transition": "(0/-1)", "above_valence_band_eV": {"HSE06": 0.57, "PBE0": 0.95, "r2SCAN": 0.24, "r2SCAN_in_the_large_cell": 0.21}, "below_conduction_band_in_HSE06_eV": 6.0}]}, "H_i": {"stable_charges_in_HSE06": [1, -1], "charge_transition_levels": [{"transition": "(+1/-1)", "above_valence_band_eV": {"HSE06": 4.34, "PBE0": 4.74, "r2SCAN": 3.46, "r2SCAN_in_the_large_cell": 3.46}, "below_conduction_band_in_HSE06_eV": 2.23}], "levels_of_metastable_charges_between": [{"transition": "(+1/0)", "above_valence_band_eV": {"HSE06": 5.41, "r2SCAN": 4.41}, "below_conduction_band_in_HSE06_eV": 1.15}, {"transition": "(0/-1)", "above_valence_band_eV": {"HSE06": 3.27, "r2SCAN": 2.51}, "below_conduction_band_in_HSE06_eV": 3.3}]}}, "states": [{"method": "HSE06", "charge": 2, "stable_for_fermi_levels_eV": null, "net_spin_μB": 2, "structure": "One H lies between the sites, with 1 O at 1.03 Å. One Mg lies on a 4-fold site of Al, with 4 O at 1.85 to 1.95 Å and 1 H at 2.26 Å. Those two atoms are 2.26 Å apart. Its largest moments, in μB, are 0.80 on O, 0.64 on O and 0.27 on O.", "energy_eV": {"HSE06": -1400.67}, "of_which_Kumagai_Oba_correction_eV": 0.778}, {"method": "HSE06", "charge": 1, "stable_for_fermi_levels_eV": [0.0, 0.16], "net_spin_μB": 1, "structure": "One Mg lies on a 6-fold site of Al, with 6 O at 1.94 to 2.17 Å. One H lies between the sites, with 1 O at 0.98 Å. Those two atoms are 2.84 Å apart. Its largest moments, in μB, are 0.80 on O.", "energy_eV": {"HSE06": -1400.97}, "of_which_Kumagai_Oba_correction_eV": 0.212, "nearest_atoms": ["Mg 0.68 0.95 -0.81", "H -0.68 -0.95 0.81", "O 0.23 -0.64 0.59", "O -2.02 -1.88 1.55", "O 2.55 0.97 -0.30", "O -1.25 0.97 -1.37", "O 0.79 -0.61 -2.10", "O 0.79 2.54 -2.11", "O 0.36 2.56 0.51", "Al 0.85 -0.49 2.29", "Al -2.55 -1.95 -0.15", "Al 0.69 -2.03 -0.81", "O -1.19 -1.95 -1.32", "O -2.04 0.98 1.58"], "next_state_found": {"method": "HSE06", "higher_by_eV": {"HSE06": 0.08}, "net_spin_μB": 1, "structure": "One Mg lies on a 6-fold site of Al, with 6 O at 1.96 to 2.16 Å. One H lies between the sites, with 1 O at 0.98 Å. Those two atoms are 2.80 Å apart. Its largest moments, in μB, are 0.55 on O and 0.37 on O."}}, {"method": "HSE06", "charge": 0, "stable_for_fermi_levels_eV": [0.16, 4.97], "net_spin_μB": 0, "structure": "One Mg lies on a 6-fold site of Al, with 6 O at 1.96 to 2.18 Å. One H lies between the sites, with 1 O at 0.98 Å. Those two atoms are 2.86 Å apart.", "energy_eV": {"HSE06": -1400.81}, "of_which_Kumagai_Oba_correction_eV": 0, "nearest_atoms": ["Mg 0.67 0.99 -0.78", "H -0.67 -0.99 0.78", "O 0.23 -0.68 0.55", "O -2.03 -1.91 1.50", "O 2.58 0.93 -0.37", "O 0.29 2.53 0.42", "O -1.26 0.93 -1.44", "O 0.80 2.51 -2.18", "O 0.80 -0.62 -2.13", "Al 0.86 -0.51 2.24", "Al -2.54 -1.98 -0.20", "Al 0.70 -2.04 -0.85", "O -1.18 -1.98 -1.37", "O -2.06 0.94 1.54", "O -0.53 -0.50 3.34"], "next_state_found": {"method": "HSE06", "higher_by_eV": {"HSE06": 0.12}, "net_spin_μB": 0, "structure": "One H lies between the sites, with 1 O at 1.04 Å. One Mg lies on a 6-fold site of Al, with 6 O at 1.97 to 2.13 Å and 1 H at 2.37 Å. Those two atoms are 2.37 Å apart."}}, {"method": "HSE06", "charge": -1, "stable_for_fermi_levels_eV": null, "net_spin_μB": 1, "structure": "One Mg lies on a 6-fold site of Al, with 6 O at 1.96 to 2.11 Å and 1 H at 2.52 Å. One H lies between the sites, with 1 O at 1.43 Å. Those two atoms are 2.52 Å apart. Its largest moments, in μB, are 0.49 on H and 0.21 on O.", "energy_eV": {"HSE06": -1394.733}, "of_which_Kumagai_Oba_correction_eV": 0.175}, {"method": "HSE06", "charge": -2, "stable_for_fermi_levels_eV": [4.97, 6.57], "net_spin_μB": 0, "structure": "One H lies between the sites, with 2 Al at 1.62 Å. One Mg lies on a 6-fold site of Al, with 6 O at 1.98 to 2.14 Å. Those two atoms are 2.92 Å apart.", "energy_eV": {"HSE06": -1390.862}, "of_which_Kumagai_Oba_correction_eV": 0.743, "nearest_atoms": ["H 0.22 0.00 -1.44", "Mg -0.22 0.00 1.44", "Al 1.16 -1.30 -1.19", "Al 1.16 1.30 -1.20", "O 1.72 0.00 1.78", "O -0.61 1.59 2.63", "O -0.61 -1.59 2.63", "O -1.80 0.00 -1.72", "O -2.15 0.00 0.74", "O -0.11 -1.63 0.06", "O -0.11 1.63 0.06", "O 2.35 0.00 -0.86", "O 0.90 -1.50 -2.96", "O 0.90 1.50 -2.97"]}], "search": {"charges_tried": [-4, -3, -2, -1, 0, 1, 2], "r2SCAN_relaxations_in_the_small_cell": 495, "r2SCAN_relaxations_in_the_main_cell": 39, "HSE06_relaxations": 20}, "host_crystal": {"lattice": "relaxed in r²SCAN", "primitive_cell_Å": ["0.0000 2.9092 0.0000", "-1.3529 0.0000 5.4543", "5.9033 -1.4546 -0.0127"], "atoms_Å": ["Al 0.6674 0.0000 1.6106", "Al 3.8830 1.4546 3.8310", "Al 3.7904 0.0000 0.9883", "Al 0.7599 1.4546 4.4533", "O 1.0732 0.0000 3.3170", "O 3.4771 1.4546 2.1246", "O 1.9574 0.0000 0.3608", "O 2.5929 1.4546 5.0808", "O 4.8216 0.0000 4.1177", "O -0.2713 1.4546 1.3239"], "static_permittivity_in_r2SCAN_xx_yy_zz": [8.1, 8.5, 8.4], "supercells": {"small": {"atoms": 100, "nearest_image_Å": 10.2}, "main": {"atoms": 190, "nearest_image_Å": 12.9, "matrix": [[4, -1, 0], [1, -1, -2], [3, 2, 1]], "k_point": [0.188, 0.353, 0.25]}, "large": {"atoms": 380, "nearest_image_Å": 16.2}}}, "run_times": ["search of many r²SCAN relaxations, four at a time, in the small cell, 10 runs (100 to 101 atoms): 790 to 1,797 s each on 16 vCPUs (AMD EPYC).", "r²SCAN relaxation, in the main cell, 40 runs: 33 to 258 s each on 8 vCPUs (AMD EPYC, Intel Xeon).", "HSE06 band edges, in the primitive cell (10 atoms): 11 s on 32 vCPUs (AMD EPYC).", "r²SCAN band edges, in the primitive cell, 2 runs (10 atoms): 6 to 38 s each on 32 vCPUs (AMD EPYC).", "HSE06 relaxation, in the main cell, 21 runs: 5 to 18 s each on one H100.", "r²SCAN relaxation, in the large cell, 4 runs: 4 to 8 s each on one H100.", "PBE0 relaxation, in the main cell, 4 runs: 5 to 12 s each on one H100.", "PBE0 band edges, in the primitive cell (10 atoms): 12 s on 32 vCPUs (AMD EPYC)."]}